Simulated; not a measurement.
{"series": "ZrO2 with n Gd on cation sites, n Sc on cation sites and n anion vacancies, in a cell of 32 formula units, stress-free", "what_changes": "the number n", "about": "These values are gathered from the members' own records, and the series may have further members that aren't given here. A pair of members is compared in the methods that have both. The methods disagree on it if two put it in opposite orders, each by more than any stated margin, and it's otherwise too close to tell if one is within that margin. Signs are counted likewise. A percentage is null where the mean size is within the margin. Agreement between methods doesn't show that they're right.", "quantities": [{"quantity": "the monoclinic (P2₁/c) phase's energy over the polar phase's, in meV per formula unit", "methods_and_checks": ["DFT, from structures that the learned potential PET-MAD proposed. Each semilocal functional has its own relaxations, and any other method is a single point on those of r²SCAN+rVV10. The nearest checks against measurements follow, for r²SCAN+rVV10. The tetragonal phase's energy over the monoclinic's at 0 K, against the heats of that change in hot HfO2 and ZrO2: 28% too high on 2 values (mark 30%); the change is 98% off. This missed our marks. Whether the dopants with which one lab found a high remanent polarisation (Y, La, Sr, Ba, Nd, Sm and Er) favour polar over monoclinic HfO2, at 6.25%, more than those with a low one (Al, Ga, In, Mg, Co and Ni): 42 of 42 pairs go the right way. This met our marks. The order within either group wasn't tested. Which way HfO2's phases move with more Y, Sr, Ba, Mg or Ce, against experiment: 5 of 6 go the right way. This met our marks. The wrong one is Mg's."], "members": [{"member": "n = 0 (Zr32O64)", "r²SCAN+rVV10": -34.2, "r²SCAN": -50.4, "PBEsol": -52.7, "LDA": -39.5, "HSE06": -62.7, "RPA@r²SCAN": -39.3}, {"member": "n = 1 (Zr30GdScO63)", "r²SCAN+rVV10": -29.9, "r²SCAN": -44.7, "PBEsol": -46.8, "LDA": -34.2, "HSE06": -56.1}, {"member": "n = 2 (Zr28Gd2Sc2O62)", "note": "Its own record lists a doubt. Of two searches for the stress-free polar phase, before any neutral vacancy was added, the less distorted cell was kept, which lay 15% of the way to another phase or variant. The other, at 40%, was 6 meV per formula unit lower in r²SCAN+rVV10.", "r²SCAN": -38.0, "PBEsol": -39.5, "LDA": -25.7, "HSE06": -51.4}]}, {"quantity": "the tetragonal (P4₂/nmc) phase's energy over the polar phase's, in meV per formula unit", "methods_and_checks": ["DFT, from structures that the learned potential PET-MAD proposed. Each semilocal functional has its own relaxations, and any other method is a single point on those of r²SCAN+rVV10. The nearest checks against measurements follow, for r²SCAN+rVV10. The tetragonal phase's energy over the monoclinic's at 0 K, against the heats of that change in hot HfO2 and ZrO2: 28% too high on 2 values (mark 30%); the change is 98% off. This missed our marks. Whether the dopants with which one lab found a high remanent polarisation (Y, La, Sr, Ba, Nd, Sm and Er) favour polar over monoclinic HfO2, at 6.25%, more than those with a low one (Al, Ga, In, Mg, Co and Ni): 42 of 42 pairs go the right way. This met our marks. The order within either group wasn't tested. Which way HfO2's phases move with more Y, Sr, Ba, Mg or Ce, against experiment: 5 of 6 go the right way. This met our marks. The wrong one is Mg's."], "members": [{"member": "n = 0 (Zr32O64)", "r²SCAN+rVV10": 26.8, "r²SCAN": 30.4, "PBEsol": 26.0, "LDA": 10.1, "HSE06": 31.7, "RPA@r²SCAN": 24.3}, {"member": "n = 1 (Zr30GdScO63)", "r²SCAN+rVV10": -1.1, "r²SCAN": 5.1, "PBEsol": 0.3, "LDA": -18.8, "HSE06": 5.9}, {"member": "n = 2 (Zr28Gd2Sc2O62)", "note": "Its own record lists a doubt. Of two searches for the stress-free polar phase, before any neutral vacancy was added, the less distorted cell was kept, which lay 15% of the way to another phase or variant. The other, at 40%, was 6 meV per formula unit lower in r²SCAN+rVV10. Of the Hf and Zr that could have eight bonds in the tetragonal cell, fewer keep them in r²SCAN (57%) than in r²SCAN+rVV10 (81%). So that cell has distorted there, and part of the difference between the functionals is one of structure.", "PBEsol": -21.6, "LDA": -41.2, "HSE06": -14.5}]}, {"quantity": "the polar phase's gap, in eV", "methods_and_checks": ["DFT, from structures that the learned potential PET-MAD proposed. Each semilocal functional has its own relaxations, and any other method is a single point on those of r²SCAN+rVV10. The gap counts a defect's level. The nearest checks against measurements follow. The HSE06 gap, against a film of Hf0.5Zr0.5O2: 6% too high on 1 value (mark 10%). This met our marks."], "members": [{"member": "n = 0 (Zr32O64)", "r²SCAN+rVV10": 4.4, "r²SCAN": 4.4, "PBEsol": 3.87, "LDA": 3.9, "HSE06": 5.52, "G₀W₀@r²SCAN": 5.76}, {"member": "n = 1 (Zr30GdScO63)", "r²SCAN+rVV10": 3.8, "r²SCAN": 3.87, "PBEsol": 3.42, "LDA": 3.38, "HSE06": 4.94}, {"member": "n = 2 (Zr28Gd2Sc2O62)", "note": "Its own record lists a doubt. Of two searches for the stress-free polar phase, before any neutral vacancy was added, the less distorted cell was kept, which lay 15% of the way to another phase or variant. The other, at 40%, was 6 meV per formula unit lower in r²SCAN+rVV10.", "r²SCAN+rVV10": 3.92, "r²SCAN": 3.98, "PBEsol": 3.51, "LDA": 3.5, "HSE06": 5.04}], "agreement": {"margin": 0.03, "all methods": {"on_each_member's_sign": {"agree": 3, "disagree": 0}, "on_each_pair's_order": {"agree": 3, "disagree": 0}}, "r²SCAN against r²SCAN+rVV10": {"on_each_member's_sign": {"agree": 3, "disagree": 0}, "on_each_pair's_order": {"agree": 3, "disagree": 0}, "mean_difference": 0.0433, "mean_absolute_difference_as_percent_of_the_mean_size": 1.1, "mean_absolute_difference_in_changes_between_members_as_percent_of_their_mean_size": 11.7}, "PBEsol against r²SCAN+rVV10": {"on_each_member's_sign": {"agree": 3, "disagree": 0}, "on_each_pair's_order": {"agree": 3, "disagree": 0}, "mean_difference": -0.44, "mean_absolute_difference_as_percent_of_the_mean_size": 10.9, "mean_absolute_difference_in_changes_between_members_as_percent_of_their_mean_size": 25.0}, "LDA against r²SCAN+rVV10": {"on_each_member's_sign": {"agree": 3, "disagree": 0}, "on_each_pair's_order": {"agree": 3, "disagree": 0}, "mean_difference": -0.447, "mean_absolute_difference_as_percent_of_the_mean_size": 11.1, "mean_absolute_difference_in_changes_between_members_as_percent_of_their_mean_size": 13.3}, "HSE06 against r²SCAN+rVV10": {"on_each_member's_sign": {"agree": 3, "disagree": 0}, "on_each_pair's_order": {"agree": 3, "disagree": 0}, "mean_difference": 1.13, "mean_absolute_difference_as_percent_of_the_mean_size": 27.9, "mean_absolute_difference_in_changes_between_members_as_percent_of_their_mean_size": 3.3}}}, {"quantity": "the barrier to uniform reversal by the tetragonal structure, in meV per formula unit", "methods_and_checks": ["DFT, from structures that the learned potential PET-MAD proposed. Each semilocal functional has its own relaxations, and any other method is a single point on those of r²SCAN+rVV10. A barrier is its top over the starting state, so it leaves out the larger climb from any lower structure on the way. Barriers have no measured values. The nearest checks against measurements follow, for r²SCAN+rVV10. The steepest slope of a uniform reversal's energy against its polarisation, on the route where it's least, against the coercive fields along c of (111) HfO2 films with Ce, Y or Zr: 7.7 times as large on 5 values (mark 50%). This missed our marks. Films switch by nuclei and moving walls."], "members": [{"member": "n = 0 (Zr32O64)", "r²SCAN+rVV10": 42.2, "r²SCAN": 40.8, "PBEsol": 41.5, "LDA": 39.0, "HSE06": 41.1, "RPA@r²SCAN": 45.6}, {"member": "n = 1 (Zr30GdScO63)", "r²SCAN+rVV10": 31.6, "r²SCAN": 31.8, "PBEsol": 31.3, "LDA": 27.0, "HSE06": 31.9}, {"member": "n = 2 (Zr28Gd2Sc2O62)", "note": "No value, as the reversed state relaxed to a structure nearer to the tetragonal phase."}], "agreement": {"margin": 2.0, "all methods": {"on_each_member's_sign": {"agree": 2, "disagree": 0}, "on_each_pair's_order": {"agree": 1, "disagree": 0}}, "r²SCAN against r²SCAN+rVV10": {"on_each_member's_sign": {"agree": 2, "disagree": 0}, "on_each_pair's_order": {"agree": 1, "disagree": 0}, "mean_difference": -0.6, "mean_absolute_difference_as_percent_of_the_mean_size": 2.2, "mean_absolute_difference_in_changes_between_members_as_percent_of_their_mean_size": 15.1}, "PBEsol against r²SCAN+rVV10": {"on_each_member's_sign": {"agree": 2, "disagree": 0}, "on_each_pair's_order": {"agree": 1, "disagree": 0}, "mean_difference": -0.5, "mean_absolute_difference_as_percent_of_the_mean_size": 1.4, "mean_absolute_difference_in_changes_between_members_as_percent_of_their_mean_size": 3.8}, "LDA against r²SCAN+rVV10": {"on_each_member's_sign": {"agree": 2, "disagree": 0}, "on_each_pair's_order": {"agree": 1, "disagree": 0}, "mean_difference": -3.9, "mean_absolute_difference_as_percent_of_the_mean_size": 10.6, "mean_absolute_difference_in_changes_between_members_as_percent_of_their_mean_size": 13.2}, "HSE06 against r²SCAN+rVV10": {"on_each_member's_sign": {"agree": 2, "disagree": 0}, "on_each_pair's_order": {"agree": 1, "disagree": 0}, "mean_difference": -0.4, "mean_absolute_difference_as_percent_of_the_mean_size": 1.9, "mean_absolute_difference_in_changes_between_members_as_percent_of_their_mean_size": 13.2}}}, {"quantity": "the barrier to uniform reversal across the cation planes, in meV per formula unit", "methods_and_checks": ["DFT, from structures that the learned potential PET-MAD proposed. Each semilocal functional has its own relaxations, and any other method is a single point on those of r²SCAN+rVV10. A barrier is its top over the starting state, so it leaves out the larger climb from any lower structure on the way. Barriers have no measured values. The nearest checks against measurements follow, for r²SCAN+rVV10. The steepest slope of a uniform reversal's energy against its polarisation, on the route where it's least, against the coercive fields along c of (111) HfO2 films with Ce, Y or Zr: 7.7 times as large on 5 values (mark 50%). This missed our marks. Films switch by nuclei and moving walls."], "members": [{"member": "n = 0 (Zr32O64)", "r²SCAN+rVV10": 129.1, "r²SCAN": 142.4, "PBEsol": 134.8, "LDA": 130.7, "HSE06": 163.8, "RPA@r²SCAN": 144.0}, {"member": "n = 1 (Zr30GdScO63)", "r²SCAN+rVV10": 131.8, "r²SCAN": 142.7, "PBEsol": 134.5, "LDA": 132.4, "HSE06": 162.2}, {"member": "n = 2 (Zr28Gd2Sc2O62)", "note": "Its own record lists a doubt. Of two searches for the stress-free polar phase, before any neutral vacancy was added, the less distorted cell was kept, which lay 15% of the way to another phase or variant. The other, at 40%, was 6 meV per formula unit lower in r²SCAN+rVV10.", "r²SCAN+rVV10": 137.0, "r²SCAN": 146.9, "PBEsol": 137.1, "LDA": 136.5, "HSE06": 164.6}], "agreement": {"margin": 2.0, "all methods": {"on_each_member's_sign": {"agree": 3, "disagree": 0}, "on_each_pair's_order": {"agree": 1, "disagree": 0, "too_close_to_tell": 2}}, "r²SCAN against r²SCAN+rVV10": {"on_each_member's_sign": {"agree": 3, "disagree": 0}, "on_each_pair's_order": {"agree": 2, "disagree": 0, "too_close_to_tell": 1}, "mean_difference": 11.4, "mean_absolute_difference_as_percent_of_the_mean_size": 8.6, "mean_absolute_difference_in_changes_between_members_as_percent_of_their_mean_size": 43.0}, "PBEsol against r²SCAN+rVV10": {"on_each_member's_sign": {"agree": 3, "disagree": 0}, "on_each_pair's_order": {"agree": 2, "disagree": 0, "too_close_to_tell": 1}, "mean_difference": 2.83, "mean_absolute_difference_as_percent_of_the_mean_size": 2.1, "mean_absolute_difference_in_changes_between_members_as_percent_of_their_mean_size": 70.9}, "LDA against r²SCAN+rVV10": {"on_each_member's_sign": {"agree": 3, "disagree": 0}, "on_each_pair's_order": {"agree": 2, "disagree": 0, "too_close_to_tell": 1}, "mean_difference": 0.567, "mean_absolute_difference_as_percent_of_the_mean_size": 0.7, "mean_absolute_difference_in_changes_between_members_as_percent_of_their_mean_size": 26.6}, "HSE06 against r²SCAN+rVV10": {"on_each_member's_sign": {"agree": 3, "disagree": 0}, "on_each_pair's_order": {"agree": 1, "disagree": 0, "too_close_to_tell": 2}, "mean_difference": 30.9, "mean_absolute_difference_as_percent_of_the_mean_size": 23.3, "mean_absolute_difference_in_changes_between_members_as_percent_of_their_mean_size": 89.9}}}, {"quantity": "the barrier on the lowest free path found, in meV per formula unit", "methods_and_checks": ["DFT, from structures that the learned potential PET-MAD proposed. Each semilocal functional has its own relaxations, and any other method is a single point on those of r²SCAN+rVV10. A barrier is its top over the starting state, so it leaves out the larger climb from any lower structure on the way. On a free path the rows of atoms needn't reverse in step, so its barrier depends on the cell's size. The main method is r²SCAN+rVV10. The other methods have only the saddle that is highest in the main one. Barriers have no measured values. The nearest checks against measurements follow, for r²SCAN+rVV10. The steepest slope of a uniform reversal's energy against its polarisation, on the route where it's least, against the coercive fields along c of (111) HfO2 films with Ce, Y or Zr: 7.7 times as large on 5 values (mark 50%). This missed our marks. Films switch by nuclei and moving walls."], "members": [{"member": "n = 0 (Zr32O64)", "note": "Its rows are in step at its top.", "r²SCAN+rVV10": 42.2, "r²SCAN": 40.8, "PBEsol": 41.6, "LDA": 38.3, "HSE06": 40.9}, {"member": "n = 1 (Zr30GdScO63)", "r²SCAN+rVV10": 27.6, "r²SCAN": 28.1, "PBEsol": 27.1, "LDA": 22.7, "HSE06": 27.9}, {"member": "n = 2 (Zr28Gd2Sc2O62)", "note": "Not every route had a reversed state to search towards. Its own record lists a doubt. Of two searches for the stress-free polar phase, before any neutral vacancy was added, the less distorted cell was kept, which lay 15% of the way to another phase or variant. The other, at 40%, was 6 meV per formula unit lower in r²SCAN+rVV10.", "r²SCAN+rVV10": 17.0, "r²SCAN": 17.7, "PBEsol": 18.0, "LDA": 16.4, "HSE06": 17.1}], "agreement": {"margin": 2.0, "all methods": {"on_each_member's_sign": {"agree": 3, "disagree": 0}, "on_each_pair's_order": {"agree": 3, "disagree": 0}}, "r²SCAN against r²SCAN+rVV10": {"on_each_member's_sign": {"agree": 3, "disagree": 0}, "on_each_pair's_order": {"agree": 3, "disagree": 0}, "mean_difference": -0.0667, "mean_absolute_difference_as_percent_of_the_mean_size": 3.0, "mean_absolute_difference_in_changes_between_members_as_percent_of_their_mean_size": 8.3}, "PBEsol against r²SCAN+rVV10": {"on_each_member's_sign": {"agree": 3, "disagree": 0}, "on_each_pair's_order": {"agree": 3, "disagree": 0}, "mean_difference": -0.0333, "mean_absolute_difference_as_percent_of_the_mean_size": 2.4, "mean_absolute_difference_in_changes_between_members_as_percent_of_their_mean_size": 6.3}, "LDA against r²SCAN+rVV10": {"on_each_member's_sign": {"agree": 3, "disagree": 0}, "on_each_pair's_order": {"agree": 3, "disagree": 0}, "mean_difference": -3.13, "mean_absolute_difference_as_percent_of_the_mean_size": 10.8, "mean_absolute_difference_in_changes_between_members_as_percent_of_their_mean_size": 17.1}, "HSE06 against r²SCAN+rVV10": {"on_each_member's_sign": {"agree": 3, "disagree": 0}, "on_each_pair's_order": {"agree": 3, "disagree": 0}, "mean_difference": -0.3, "mean_absolute_difference_as_percent_of_the_mean_size": 2.0, "mean_absolute_difference_in_changes_between_members_as_percent_of_their_mean_size": 6.3}}}, {"quantity": "the polarisation that reverses by the tetragonal structure, in μC/cm²", "methods_and_checks": ["DFT, from structures that the learned potential PET-MAD proposed. Each semilocal functional has its own relaxations, and any other method is a single point on those of r²SCAN+rVV10. The nearest checks against measurements follow, for r²SCAN+rVV10. The polarisation by the tetragonal route, against spontaneous ones inferred from Y-doped HfO2 films: 12% off on 3 values (mark 20%). This met our marks. That polarisation, against √3 times the remanent one of (111) HfO2 films with Ce, Y or Zr: 2.1 times as large on 5 values (mark 20%); the changes are 46% off; 2 of 2 go the right way. This missed our marks. A remanent value counts only the part of a film that is polar and switches."], "members": [{"member": "n = 0 (Zr32O64)", "r²SCAN+rVV10": 53.7, "r²SCAN": 51.7, "PBEsol": 54.5, "LDA": 56.4}, {"member": "n = 1 (Zr30GdScO63)", "r²SCAN+rVV10": 49.1, "r²SCAN": 47.3, "PBEsol": 49.8, "LDA": 51.5}, {"member": "n = 2 (Zr28Gd2Sc2O62)", "note": "No value, as the reversed state relaxed to a structure nearer to the tetragonal phase."}], "agreement": {"margin": 0.3, "all methods": {"on_each_member's_sign": {"agree": 2, "disagree": 0}, "on_each_pair's_order": {"agree": 1, "disagree": 0}}, "r²SCAN against r²SCAN+rVV10": {"on_each_member's_sign": {"agree": 2, "disagree": 0}, "on_each_pair's_order": {"agree": 1, "disagree": 0}, "mean_difference": -1.9, "mean_absolute_difference_as_percent_of_the_mean_size": 3.7, "mean_absolute_difference_in_changes_between_members_as_percent_of_their_mean_size": 4.3}, "PBEsol against r²SCAN+rVV10": {"on_each_member's_sign": {"agree": 2, "disagree": 0}, "on_each_pair's_order": {"agree": 1, "disagree": 0}, "mean_difference": 0.75, "mean_absolute_difference_as_percent_of_the_mean_size": 1.5, "mean_absolute_difference_in_changes_between_members_as_percent_of_their_mean_size": 2.2}, "LDA against r²SCAN+rVV10": {"on_each_member's_sign": {"agree": 2, "disagree": 0}, "on_each_pair's_order": {"agree": 1, "disagree": 0}, "mean_difference": 2.55, "mean_absolute_difference_as_percent_of_the_mean_size": 5.0, "mean_absolute_difference_in_changes_between_members_as_percent_of_their_mean_size": 6.5}}}, {"quantity": "the polarisation that reverses across the cation planes, in μC/cm²", "methods_and_checks": ["DFT, from structures that the learned potential PET-MAD proposed. Each semilocal functional has its own relaxations, and any other method is a single point on those of r²SCAN+rVV10. The nearest checks against measurements follow, for r²SCAN+rVV10. The polarisation by the tetragonal route, against spontaneous ones inferred from Y-doped HfO2 films: 12% off on 3 values (mark 20%). This met our marks. That polarisation, against √3 times the remanent one of (111) HfO2 films with Ce, Y or Zr: 2.1 times as large on 5 values (mark 20%); the changes are 46% off; 2 of 2 go the right way. This missed our marks. A remanent value counts only the part of a film that is polar and switches."], "members": [{"member": "n = 0 (Zr32O64)", "r²SCAN+rVV10": 66.5, "r²SCAN": 67.8, "PBEsol": 66.2, "LDA": 66.1}, {"member": "n = 1 (Zr30GdScO63)", "r²SCAN+rVV10": 66.2, "r²SCAN": 67.4, "PBEsol": 66.1, "LDA": 66.2}, {"member": "n = 2 (Zr28Gd2Sc2O62)", "note": "Its own record lists a doubt. Of two searches for the stress-free polar phase, before any neutral vacancy was added, the less distorted cell was kept, which lay 15% of the way to another phase or variant. The other, at 40%, was 6 meV per formula unit lower in r²SCAN+rVV10.", "r²SCAN+rVV10": 70.0, "r²SCAN": 70.7, "PBEsol": 69.8, "LDA": 71.4}], "agreement": {"margin": 0.3, "all methods": {"on_each_member's_sign": {"agree": 3, "disagree": 0}, "on_each_pair's_order": {"agree": 2, "disagree": 0, "too_close_to_tell": 1}}, "r²SCAN against r²SCAN+rVV10": {"on_each_member's_sign": {"agree": 3, "disagree": 0}, "on_each_pair's_order": {"agree": 2, "disagree": 0, "too_close_to_tell": 1}, "mean_difference": 1.07, "mean_absolute_difference_as_percent_of_the_mean_size": 1.6, "mean_absolute_difference_in_changes_between_members_as_percent_of_their_mean_size": 15.8}, "PBEsol against r²SCAN+rVV10": {"on_each_member's_sign": {"agree": 3, "disagree": 0}, "on_each_pair's_order": {"agree": 2, "disagree": 0, "too_close_to_tell": 1}, "mean_difference": -0.2, "mean_absolute_difference_as_percent_of_the_mean_size": 0.3, "mean_absolute_difference_in_changes_between_members_as_percent_of_their_mean_size": 5.3}, "LDA against r²SCAN+rVV10": {"on_each_member's_sign": {"agree": 3, "disagree": 0}, "on_each_pair's_order": {"agree": 2, "disagree": 0, "too_close_to_tell": 1}, "mean_difference": 0.333, "mean_absolute_difference_as_percent_of_the_mean_size": 0.9, "mean_absolute_difference_in_changes_between_members_as_percent_of_their_mean_size": 47.4}}}]}